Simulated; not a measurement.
{"formula": "MoN", "space_group": "P6_3mc", "property": "the elastic constants, and the bulk, shear and Young's moduli", "method": {"name": "small strains, starting from the crystal as relaxed in vdW-DF-cx", "program": "VASP 6.6.1", "run_in": "vdW-DF-cx", "as_run": ["VASP strained the relaxed crystal, in vdW-DF-cx."], "in_general": "The cell is strained slightly along each independent direction, its atoms are relaxed, and the elastic constants are read from the stresses, in the ground state's own method and magnetic order. The moduli are Hill's means for a dense polycrystal at 0 K. They say how a perfect crystal gives at first, and nothing of when it yields or breaks. Our DFT code, VASP or ABINIT gives the forces and stresses, and our own scripts fit the constants to them. Outside our DFT code they also relax the atoms, and they correct VASP's stress for its cutoff."}, "notes": ["VASP strained the relaxed crystal, in vdW-DF-cx."], "structure": {"cell": {"a": 5.697, "c": 5.639}, "sites": [["Mo", "2a", 0, 0, 0], ["Mo", "6c", 0.4896, 0.5104, 0.0059], ["N", "2b", "1/3", "2/3", 0.7354], ["N", "6c", 0.1666, 0.8334, 0.2612]], "relaxed_in": "vdW-DF-cx", "starting_structure": "a measured one from the Crystallography Open Database"}, "values": {"bulk_modulus_in_GPa": 362, "shear_modulus_in_GPa": 226, "Young's_modulus_in_GPa": 562}, "notes_on_the_results": {"notes": ["Elastic constants in GPa (atoms relaxed under strains of about 2%, x along a and y in the plane of a and b): C₁₁ = 573, C₁₂ = 206, C₁₃ = 242, C₃₃ = 775, C₄₄ = 280.", "A polycrystal, by Hill's mean: bulk modulus 362 GPa, shear modulus 226 GPa, Young's modulus 562 GPa, Poisson's ratio 0.24."]}, "run_times": {"this_calculation": ["The learned potential PET-OMat, finite-difference Hessian to precondition DFT's relaxation, 4 runs (16 atoms): 9 to 14 s each on 4 vCPUs (AMD EPYC), summing to 44 s.", "VASP, vdW-DF-cx relaxation in a fixed cell for the elastic constants, 4 runs (16 atoms, 10×10×10 k-mesh): from 10 min (5 steps) to 81 min (8 steps) on 32 vCPUs (AMD EPYC), summing to 2.8 h.", "Together these used 91 vCPU-hours."]}}